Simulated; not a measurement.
{"formula": "Ca2ZnIn2", "space_group": "C2/m", "property": "plasma frequency and Fermi velocity", "method": {"name": "r²SCAN", "program": "The DFT code and BoltzTraP2 26.3.1", "known_error": "In our tests on 28 metals, its plasma frequencies missed the measured ones by 13% in the median and were mostly too high, most of all in the magnets Fe and FeSn, at 1.7 and 2.6 times the measured."}, "notes": ["BoltzTraP2 interpolated the bands from 1639 irreducible k-points. The sums over the Fermi surface are at 300 K, without spin–orbit coupling. The plasma frequency is Drude's, unscreened. All electrons are taken to have one mean free path λ, which isn't calculated. Correlations that make electrons heavier are left out."], "structure": {"cell": {"a": 11.384, "b": 4.626, "c": 11.362, "beta": 116.92}, "sites": [["Ca", "4i", 0.0137, 0, 0.337], ["Ca", "4i", 0.187, 0, 0.1068], ["Zn", "4i", 0.2799, 0, 0.6587], ["In", "4i", 0.3508, 0, 0.4345], ["In", "4i", 0.4794, 0, 0.1205]], "relaxed_in": "r²SCAN", "starting_structure": "a calculated one from the Alexandria database"}, "values": {"plasma_frequency_eV": 3.77, "rms_fermi_velocity_1e5_m_per_s": 5.23, "resistivity_times_mean_free_path_1e-16_ohm_m2": 19.3, "lowest_plasma_frequency_eV": 3.02, "highest_plasma_frequency_eV": 4.58, "resistivity_times_mean_free_path_along_best_axis_1e-16_ohm_m2": 13.3, "resistivity_times_mean_free_path_along_worst_axis_1e-16_ohm_m2": 27.4}, "ground_state": {"method": "r²SCAN", "program": "dft", "energy_above_hull_meV_per_atom": 33, "magnetic_order": "none"}, "notes_on_the_results": {"notes": ["The plasma frequency is 4.58 eV along b, 3.55 at 14° from the normal to the ab plane and 3.02 at 14° from a, with a root mean square of 3.77. On their own k-mesh, these sums have 0.53 states per eV and atom at the Fermi level.", "The resistivity times λ is 13.3 × 10⁻¹⁶ Ω m² along b, 22.7 normal to the ab plane and 27.4 along a, with a harmonic mean of 19.3."]}, "run_times": {"this_property": ["r²SCAN single point with band energies, 7 runs (10 atoms, 200 k-points): from 12 s (bands at 82 k-points) to 49 s (bands at 1,639 k-points) on 16 vCPUs (AMD EPYC), summing to 3.2 min.", "BoltzTraP2, band interpolation and Boltzmann transport, 4 runs (10 atoms, 6 bands): from 4 s (82 irreducible k-points) to 16 s (1,639 irreducible k-points) on 4 vCPUs (AMD EPYC), summing to 29 s.", "Together these used 54 vCPU-minutes."]}}